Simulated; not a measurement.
{"formula": "KCu4S3", "space_group": "P4/mmm", "property": "relaxed structure and formation energy", "method": {"name": "r²SCAN", "program": "dft", "known_error": "On compounds other than oxides and halides in our tests, it missed measured formation enthalpies by 0.06 eV per atom and volumes by 1.6% on average. Its competing phases and elements may have used any of our builds. Put on one zero, their energies agreed within 0.13 meV per atom in nine of ten, but about one magnetic run in fifty ended in another state."}, "notes": ["A learned potential took the relaxation's first steps, and DFT finished it. No distortion of lower symmetry was looked for, except any that an order of spins or orbitals brings, so the crystal may be unstable against one.", "The hull is built from a list of measured and predicted phases of these elements, in the same method. Most of those were relaxed by a learned potential and then loosely by DFT, which in a few left the potential's cell as it was.", "In our tests the cohesive energies of 22 transition metals missed by 0.4 eV per atom on average, and a compound carries its elements' errors in proportion.", "The states at the Fermi level are averaged over about 0.1 eV.", "A label such as S1 counts that element's sites, in the structure's order.", "The formation energy is relative to bcc K, fcc Cu and orthorhombic S₈.", "Our list of phases has no other structure of this formula, so none was compared."], "structure": {"cell": {"a": 3.849, "c": 9.335}, "sites": [["K", "1a", 0, 0, 0], ["Cu", "4i", 0, 0.5, 0.3402], ["S", "1b", 0, 0, 0.5], ["S", "2h", 0.5, 0.5, 0.2062]], "relaxed_in": "r²SCAN", "before_relaxation": {"source": "a calculated one from the Materials Project", "space_group": "P4/mmm", "cell": {"a": 3.843, "c": 9.353}, "sites": [["K", "1a", 0, 0, 0], ["Cu", "4i", 0, 0.5, 0.3403], ["S", "1b", 0, 0, 0.5], ["S", "2h", 0.5, 0.5, 0.2062]]}}, "values": {"formation_energy_eV_per_atom": -0.523, "energy_above_hull_meV_per_atom": 3, "cohesive_energy_eV_per_atom": 3.68, "band_gap_eV": 0.0, "states_at_fermi_level_per_eV_per_atom": 0.42, "unenhanced_sommerfeld_coefficient_mJ_per_K2_per_mol_of_atoms": 0.99, "density_g_per_cm3": 4.68, "volume_Å3_per_atom": 17.29, "magnetic_order": "none", "dimensions_of_bonding": 3, "is_polar": false, "nearest_neighbours_Å": {"Cu–S": 2.3, "K–S": 3.33}, "neighbours": {"K": "8 S at 3.33 Å [KS₈ cube]", "Cu": "4 S (2 at 2.30 and 2 at 2.44 Å) and 5 Cu (4 at 2.72 and 1 at 2.98 Å) [CuS₄ tetrahedron, angles 104 to 114°]", "S1": "8 Cu at 2.44 Å", "S2": "4 Cu at 2.30 Å and 4 K at 3.33 Å"}, "shortest_distances_of_other_pairs_Å": {"K–Cu": 3.71, "K–K": 3.85}, "lowest_mixture_of_other_formulas": [{"formula": "KCu3S2", "space_group": "P-3m1", "share_of_atoms": 0.375, "formation_energy_eV_per_atom": -0.597, "structure_is_by_analogy": true}, {"formula": "Cu3S2", "space_group": "P-42_1m", "share_of_atoms": 0.312, "formation_energy_eV_per_atom": -0.267, "structure_is_by_analogy": true}, {"formula": "KCu2S2", "space_group": "I4/mmm", "share_of_atoms": 0.312, "formation_energy_eV_per_atom": -0.7, "structure_is_from": "the Materials Project"}], "energy_above_that_mixture_meV_per_atom": 3}, "measured": ["The measured resistivity is 120 μΩ cm, in the basal plane, at room temperature, by a four-probe measurement, on a single crystal (Sato, 1993).", "Measured: density 4.565 g/cm³ (tetragonal, X-ray density)."], "notes_on_the_results": {"notes": ["Through its 4 S, Cu shares edges with 5 Cu, and corners with 10 Cu (Cu–S–Cu 104 to 180°). That count leaves out K.", "The KCu₃S₂ in the mixture lies 23 meV per atom below a measured form, which is in space group C2/m (COD 7221193).", "The relaxed crystal is itself among the listed phases, one from the Materials Project, and the Materials Project or the COD lists a sample in its space group.", "No lower state came from starting with parallel spins."]}, "run_times": {"relaxation_and_ground_state": ["r²SCAN single point, 5 runs (8 atoms): from 8 s (72 k-points, spin-polarised) to 18 s (256 k-points, spin-polarised, light settings) on 4 vCPUs (AMD EPYC), summing to 64 s.", "r²SCAN relaxation (8 atoms, 256 k-points, 5 steps): 13 s on 4 vCPUs (AMD EPYC).", "r²SCAN single point with band energies (8 atoms, 294 k-points, bands at 160 k-points): 21 s on 4 vCPUs (AMD EPYC).", "Together these used 6.5 vCPU-minutes."]}}